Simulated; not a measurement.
{"formula": "BaLaCuO4", "space_group": "I4mm", "property": "refractive index and optical absorption", "method": {"name": "r²SCAN by independent particles, moved to HSE06's gap, without excitons, local fields, phonons or spin–orbit coupling", "program": "dft", "known_error": "We have no test on magnets, and in our tests on 54 other crystals with direct gaps over 1.2 eV, it missed the refractive index measured below the gap by 3% on average."}, "notes": ["The onsets share the error of HSE06's gap. In our tests on nine magnetic oxides of copper, HSE06's gap was always wider than the measured one, by 1.4 eV on average.", "The remaining notes are on the crystal's structure and ground state.", "r²SCAN can choose the wrong magnetic order, or give one to a crystal that really has none."], "caution": "Some of these results are doubtful; see the notes after them.", "structure": {"cell": {"a": 3.907, "c": 12.874}, "sites": [["Ba", "2a", 0, 0, 0], ["La", "2a", 0, 0, 0.28], ["Cu", "2a", 0, 0, 0.6445], ["O", "2a", 0, 0, 0.4661], ["O", "2a", 0, 0, 0.8003], ["O", "4b", 0, 0.5, 0.1536]], "relaxed_in": "r²SCAN", "starting_structure": "a calculated one from the Alexandria database"}, "values": {"refractive_index_at_long_wavelengths": 2.76, "electronic_permittivity": 7.6, "refractive_index_at_589_nm": 4.03, "refractive_index_at_589_nm_by_polarisation": {"across c": 4.41, "along c": 3.16}, "birefringence_at_long_wavelengths": 0.243, "birefringence_at_589_nm": 1.273, "abbe_number": null, "onset_of_direct_absorption_at_1_per_μm_eV": 1.93, "onset_above_band_gap_eV": 0.02, "onset_of_direct_absorption_at_10_per_μm_eV": 2.17, "direct_absorption_at_589_nm_per_μm": 8.7, "efficiency_of_an_ideal_solar_cell_0.5_μm_thick_by_direct_absorption_percent": 23.9}, "ground_state": {"method": "r²SCAN", "program": "dft", "energy_above_hull_meV_per_atom": 21, "magnetic_order": "antiferromagnetic"}, "notes_on_the_results": {"notes": ["Every transition is moved up by 1.23 eV, which makes the least direct gap 1.91 eV, as in HSE06. That is also its band gap.", "The transition across r²SCAN's least direct gap is weak: its Kane energy 2|p|²/m is 0.39 eV, as a mean over polarisations (0.58 across c and 0.00 along c). The first transition at that point whose mean Kane energy is 1 eV or more lies 0.32 eV higher.", "Some polarisation reaches 1 per μm at 1.91 eV, and at 2.30 eV all of them do, a spread of 0.39 eV. By axis, it is first reached at 1.92 eV across c and 2.30 eV along c.", "Up to 9 eV, the mean ε₂, smoothed, has peaks of 18 at 2.4 eV and 1.2 at 5.4 eV.", "Light of 589 nm lies above the direct gap, so the index there is the real part of a complex one, which we haven't tested and which can change fast with the wavelength. The mean index doesn't rise from 656 nm to 486, where it is 3.57 and 2.84, so it has no Abbe number.", "Sunlight (AM1.5G) offers 16.7 mA/cm² above the band gap of 1.91 eV, of which a film 500 nm thick on a mirror, with no reflection at its front, absorbs 16.1. With only the radiative loss of a perfect absorber with that gap, a film's efficiency would be 23.9%. That is as uncertain as the absorption near the edge.", "The shift exceeds the gap that it corrects, so the strength of the absorption near the edge is uncertain. Where that absorption is strong, the index is uncertain too, even at long wavelengths. In a magnet one shift for all transitions is crude, and those within an ion's own shell, which colour many such crystals, are missing. r²SCAN misplaces the f levels of La, so the transitions from or to them are unreliable.", "The order of its spins splits polarisations that the given structure makes alike, so the spread of the onsets is unsure, and the birefringence may owe something to that order.", "The remaining notes are on the crystal's structure and ground state.", "Without a U, the gap in r²SCAN of a compound with moments on an open d shell can be several times too narrow."]}, "run_times": {"this_property": ["HSE06 single point with band energies (14 atoms, 36 k-points, bands at 7 k-points, spin-polarised): 58 s on 16 vCPUs (AMD EPYC).", "r²SCAN single point with independent-particle optics, 2 runs (14 atoms, 200 k-points, spin-polarised): 40 s (1 k-point for the optics, 53 empty bands) and 12 min (77 empty bands) on 16 vCPUs (AMD EPYC).", "Together these used 3.7 vCPU-hours."]}}